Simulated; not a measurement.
{"formula": "SrAl2(P2O7)2", "space_group": "P-1", "property": "Seebeck coefficient against doping and temperature", "of": {"carriers": "electrons"}, "method": {"name": "Boltzmann equation at a constant relaxation time, on r²SCAN's bands with spin–orbit coupling", "program": "The DFT code and BoltzTraP2 26.3.1", "known_error": "In our only tests with gaps over 1 eV in r²SCAN, on three oxides and TiCoSb, whose gaps reach 2.2 eV, it fell short of all 14 measured coefficients, typically by a third."}, "notes": ["BoltzTraP2 interpolated the bands from 175 k-points that symmetry leaves distinct, and misses further points near the edges by about 1 meV.", "Each mass is that of one parabolic band with as many electrons and the same conductivity or Seebeck coefficient.", "The values without an axis are for grains of all orientations side by side. In so low a symmetry the axes are the conductivity's principal ones, which are found anew at each doping and temperature.", "While one sign of carrier conducts, the coefficient depends on how the relaxation time changes with energy, and not on its length. The second set of values has scattering in proportion to the density of states, which in doped crystals missed measurements by more, nearly always falling short, and sometimes had the wrong sign.", "The highest power factor is sought among the dopings of 10¹⁷ to 10²¹ per cm³ that give the coefficient the carriers' own sign, and leave the Fermi level within 0.5 eV of the gap.", "Doping only moves the Fermi level in the static crystal's bands, which is crude at 10²¹ per cm³. Phonon drag and polarons are left out, and whether the crystal can be so doped or so heated isn't calculated.", "The remaining notes are on the crystal's structure and ground state.", "The gap in r²SCAN is typically 20 to 30% too narrow, by our tests."], "values": {"net_doping_per_cm3": [1e+18, 1e+19, 1e+20, 1e+21], "seebeck_coefficient_microvolt_per_K": {"300 K": [-435, -242, -86, -21], "600 K": [-527, -330, -150, -41], "900 K": [-582, -384, -196, -60]}, "seebeck_coefficient_with_scattering_by_density_of_states_microvolt_per_K": {"300 K": [-382, -194, -53, -1], "600 K": [-472, -277, -102, -3], "900 K": [-522, -325, -139, -14]}, "seebeck_coefficient_by_axis_microvolt_per_K": {"best conducting": {"300 K": [-437, -244, -89, -31], "600 K": [-533, -337, -158, -60], "900 K": [-595, -398, -212, -85]}, "second": {"300 K": [-434, -241, -85, -17], "600 K": [-525, -328, -148, -28], "900 K": [-577, -380, -191, -36]}, "third": {"300 K": [-432, -240, -82, 7], "600 K": [-519, -323, -140, 2], "900 K": [-565, -368, -176, -8]}}, "conductivity_over_relaxation_time_1e18_per_ohm_m_s": {"300 K": [0.043, 0.43, 4.1, 26], "600 K": [0.041, 0.4, 3.9, 26], "900 K": [0.038, 0.37, 3.6, 25]}, "conductivity_over_relaxation_time_by_axis_1e18_per_ohm_m_s": {"best conducting": {"300 K": [0.052, 0.51, 5.0, 43], "600 K": [0.05, 0.5, 4.9, 42], "900 K": [0.048, 0.48, 4.7, 42]}, "second": {"300 K": [0.043, 0.42, 4.0, 24], "600 K": [0.04, 0.39, 3.7, 23], "900 K": [0.036, 0.36, 3.4, 21]}, "third": {"300 K": [0.036, 0.35, 3.2, 13], "600 K": [0.032, 0.32, 3.0, 12], "900 K": [0.028, 0.28, 2.6, 11]}}, "fermi_level_above_the_conduction_band_bottom_eV": {"300 K": [-0.06, 0.0, 0.11, 0.44], "600 K": [-0.19, -0.06, 0.09, 0.43], "900 K": [-0.33, -0.15, 0.06, 0.42]}, "conductivity_mass_in_electron_masses": {"300 K": [0.65, 0.66, 0.69, 1.1], "600 K": [0.69, 0.7, 0.73, 1.1], "900 K": [0.75, 0.75, 0.79, 1.1]}, "seebeck_mass_in_electron_masses": {"300 K": [0.63, 0.64, 0.65, 0.69], "600 K": [0.65, 0.65, 0.66, 0.68], "900 K": [0.66, 0.66, 0.67, 0.68]}, "highest_power_factor_over_relaxation_time_1e10_W_per_m_K2_s": {"300 K": 3.3, "600 K": 8.7, "900 K": 15}, "doping_at_that_power_factor_per_cm3": {"300 K": 5e+19, "600 K": 1e+20, "900 K": 2e+20}, "seebeck_coefficient_at_that_power_factor_microvolt_per_K": {"300 K": -129, "600 K": -140, "900 K": -147}, "gap_of_these_bands_eV": 6.12}, "structure": {"cell": {"a": 4.694, "b": 6.964, "c": 7.624, "alpha": 89.66, "beta": 87.01, "gamma": 74.29}, "sites": [["Sr", "1a", 0, 0, 0], ["Al", "1b", 0, 0, 0.5], ["Al", "1e", 0.5, 0.5, 0], ["P", "2i", 0.0257, 0.3796, 0.2474], ["P", "2i", 0.3875, 0.2333, 0.6946], ["O", "2i", 0.0937, 0.1845, 0.3436], ["O", "2i", 0.1407, 0.6434, 0.916], ["O", "2i", 0.1803, 0.0976, 0.6953], ["O", "2i", 0.1987, 0.451, 0.6364], ["O", "2i", 0.3023, 0.442, 0.2011], ["O", "2i", 0.358, 0.8205, 0.4378], ["O", "2i", 0.4762, 0.2502, 0.8851]], "relaxed_in": "r²SCAN", "starting_structure": "a guess, made by putting other elements into another crystal's structure, and relaxing or resizing it with learned potentials"}, "ground_state": {"method": "r²SCAN", "program": "dft", "energy_above_hull_meV_per_atom": 0, "magnetic_order": "none"}, "notes_on_the_results": {"notes": ["The bands have a gap of 6.12 eV, against a gap of 6.12 eV without spin–orbit coupling.", "Within 0.3 eV of their bottom, the conduction bands have minima at Γ (one valley)."]}, "run_times": {"this_property": ["r²SCAN+SOC single point with band energies, 3 runs (21 atoms, 40 k-points): from 16 s (bands at 7 k-points) to 39 s (bands at 117 k-points) on 16 vCPUs (AMD EPYC), summing to 89 s.", "BoltzTraP2, band interpolation and Boltzmann transport (21 atoms, 9 bands, 175 irreducible k-points): 8 s on 4 vCPUs (AMD EPYC).", "BoltzTraP2, band interpolation and search for valleys (21 atoms, 9 bands, 175 irreducible k-points): 4 s on 4 vCPUs (AMD EPYC).", "Together these used 25 vCPU-minutes."]}}